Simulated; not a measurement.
{"formula": "Y6SnSe3S2", "space_group": "C2/m", "property": "electric field gradients and quadrupole couplings", "method": {"name": "r²SCAN", "program": "dft", "known_error": "In our tests on 74 crystals, 83 quadrupole couplings of various elements lay typically 10% from the measured ones, and within 25% four times in five, though small ones can be far off."}, "notes": ["The gradients are for atoms at rest. Vzz is the tensor's principal value of largest size. A coupling is the size of eQVzz/h, for the isotope's tabulated quadrupole moment Q (Stone, IAEA, INDC(NDS)-0833, 2021). A site's number counts its element's sites in the structure's order.", "Spin–orbit coupling is left out, which can move the gradients at and beside Sn. In our tests it moved some heavy elements' by next to nothing, and Bi's in Bi₂Se₃ by over half."], "caution": "Some of these results are doubtful; see the notes after them.", "values": {"sites": {"Y1": {"Vzz_1e21_V_per_m2": -6.1, "asymmetry": 0.1}, "Y2": {"Vzz_1e21_V_per_m2": 0.28, "asymmetry": 0.42}, "Y3": {"Vzz_1e21_V_per_m2": 6.17, "asymmetry": 0.19}, "Sn": {"Vzz_1e21_V_per_m2": -1.8, "asymmetry": 0.5}, "Se1": {"Vzz_1e21_V_per_m2": -4.58, "asymmetry": 0.99}, "Se2": {"Vzz_1e21_V_per_m2": 2.35, "asymmetry": 1.0}, "S": {"Vzz_1e21_V_per_m2": -0.84, "asymmetry": 0.11, "Vzz_axis": "at 32° to its shortest bond (to Y)", "isotope": "33S", "quadrupole_coupling_size_MHz": 1.41, "highest_NQR_line_MHz": 0.708}}}, "structure": {"cell": {"a": 17.868, "b": 4.07, "c": 8.208, "beta": 103.81}, "sites": [["Y", "4i", 0.1698, 0, 0.1039], ["Y", "4i", 0.1735, 0, 0.5725], ["Y", "4i", 0.4941, 0, 0.741], ["Sn", "2a", 0, 0, 0], ["Se", "2c", 0, 0, 0.5], ["Se", "4i", 0.3348, 0, 0.1683], ["S", "4i", 0.3321, 0, 0.6625]], "relaxed_in": "r²SCAN", "starting_structure": "a calculated one from the Alexandria database"}, "ground_state": {"method": "r²SCAN", "program": "dft", "energy_above_hull_meV_per_atom": 44, "magnetic_order": "none"}, "notes_on_the_results": {"notes": ["At S, a coarser mesh of k-points changes the gradient by 6%.", "By Löwdin's projections, S's p orbital along the axis of Vzz holds 1.57 electrons, and the two across it 1.57 each on average. These counts move charge from anions to cations, so they compare only between sites with like neighbours, and to about 0.03 electron. In our tests an imbalance of under 0.2 electron followed the gradient poorly.", "At Y1, Y2, Y3, Sn, Se1 and Se2, a coarser mesh of k-points may change the gradient by up to a quarter, or by 0.04 × 10²¹ V/m² where it is small.", "Where the asymmetry is near 1, Vzz's sign and axis say little."]}, "run_times": {"this_property": ["r²SCAN single point with electric field gradients, 2 runs (12 atoms): 14 s (288 k-points) and 25 s (756 k-points) on 16 vCPUs (AMD EPYC).", "r²SCAN single point (12 atoms, 288 k-points): 20 s on 16 vCPUs (AMD EPYC).", "Together these used 16 vCPU-minutes."]}}